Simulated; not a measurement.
{"formula": "TiTe2", "space_group": "P-3m1", "property": "the paramagnet's gap, local moments and mass enhancement, from its d electrons' repulsion", "method": {"name": "DFT+DMFT, starting from the crystal as relaxed in r²SCAN+rVV10", "program": "w2dynamics 1.1.5; Quantum ESPRESSO 7.5; TRIQS 4.0.2", "settings": {"double_counting": "fixed", "bands": "pbesol", "kelvin": 600, "anion_u": true}, "run_in": "PBEsol+DMFT at 600 K with a fixed double counting", "by_quantity": ["band gap, Sommerfeld coefficient: PBEsol+DMFT at 600 K with a fixed double counting, paramagnetic"], "in_general": "Dynamical mean-field theory solves open d shells' density–density repulsion by quantum Monte Carlo, without magnetic order, spin–orbit coupling or correlations between atoms. It starts from DFT, with a fixed U lowering anions' p levels. U is from linear response (±0.5 eV), and J 70% of the atom's. Gaps are mostly within 1 eV of measurement (Fe₂O₃'s is nearly doubled), γ within about threefold. Some Mott insulators stay metallic. This calculation starts from PBEsol's bands. In our tests its gaps on r²SCAN's and PBEsol's bands differed by up to about 0.8 eV, either way. On r²SCAN's its γ was lower in 9 of 10 metals, typically by 15%, and so further below measurement in 8. On r²SCAN's bands over a third of the high-spin oxides of Mn, Fe and Co didn't settle, and so got no values. On PBEsol's, the fluoride MnF₂'s gap is 2 to 4 eV too narrow. Quantum ESPRESSO gives the bands and U. TRIQS gives the orbitals and lattice sums, and w2dynamics the Monte Carlo, which TRIQS repeats. Our own scripts run the loop, fit the self-energy, and derive gaps, masses and γ.", "caveats": ["Peaks that lie over 1 eV away are rough, and may merge.", "A broad band may give none, though it holds many states. A lasting moment is the square root of the spin's correlation over an imaginary time of ħ/2kT.", "Hund's coupling, the double counting and the use of a U on anions were chosen here to suit measured gaps, masses and heat capacities, perhaps including this crystal's."]}, "notes": ["DFT+DMFT of the paramagnet at 600 K, by w2dynamics and TRIQS on Quantum ESPRESSO's PBEsol bands without spin. The p levels are lowered by a fixed U, from linear response in other compounds: 2 eV on Te. The d shells have U from linear response and J at 70% of the free atom's: 4.2 and 0.57 eV for Ti. The double counting is fixed at the bands' own d counts, which holds the shells near those, in place of the density's feedback."], "values": {"paramagnet's_state_by_DMFT_(insulator_semimetal_bad_metal_damped_metal_or_Fermi_liquid)": "Fermi liquid", "paramagnet's_gap_by_DMFT_in_eV": 0, "magnetic_ions'_share_of_the_states_at_the_poorer_edge_of_the_gap_by_DMFT_taken_as_0_if_there_is_no_gap_or_a_wide_band_sets_it_in_%": 0, "mass_enhancement_by_DMFT": 1.2, "electronic_heat_capacity_coefficient_γ_by_DMFT_per_formula_unit_in_mJ/(mol_K²)": 3.8, "paramagnet's_largest_lasting_local_moment_along_one_axis_by_DMFT_in_μB": 0.1, "largest_instantaneous_local_moment_along_one_axis_by_DMFT_in_μB": 1.55}, "structure": {"cell": {"a": 3.78, "c": 6.622}, "sites": [["Ti", "1a", 0, 0, 0], ["Te", "2d", "1/3", "2/3", 0.2565]], "relaxed_in": "r²SCAN+rVV10", "starting_structure": "a measured one from the Crystallography Open Database"}, "notes_on_the_results": {"notes": ["The paramagnet has no gap. Within a few kT of the Fermi level it has 0.48 states per eV per atom, against 0.48 in the bands. Its quasiparticles are 1.17 times as heavy as band electrons. Without that mass, but shifted by the self-energy and interpolated onto a finer mesh, their bands would have 0.46 states per eV per atom over about 0.1 eV at the Fermi level, or 1.4 per formula unit. With the mass, that gives a γ of 3.8 mJ/(mol K²) per formula unit, or 1.3 per atom, to which phonons would add. Those shifted bands' states are 71% Ti d, and the mass is the mean over them of each orbital's own, which is 1 − Im Σ/ω at the first Matsubara frequency, with 1 for the rest. With neither the mass nor the shift, the same sum gives 1.4 states per eV per formula unit, and a γ of 3.3. The quasiparticles are long-lived, with no lasting moment of over 1.0 μB, so it is a Fermi liquid. Their scattering rate, as a half-width, is under 0.05 kT.", "Ti's d shell holds 2.82 electrons with its share of the bonds (2.86 in the bands), and that number fluctuates by ±0.93. Electrons in each orbital, with its mass enhancement (x lies along a, and z at right angles to a and b): t₂g 0.43 (1.25) × 2; t₂g (dz²) 0.36 (1.23); eg 0.81 (1.17) × 2.", "Ti's moment is 1.55 μB at any instant, as a root mean square along one axis, and 0.12 μB of that lasts rather than being screened. Independent electrons with these occupations would have 1.39 μB at any instant. Its d states peak at about −1.6, +1.0 and +2.2 eV from the Fermi level. Peaks that lie over 1 eV away are rough, and may merge. A broad band may give none, though it holds many states. A lasting moment is the square root of the spin's correlation over an imaginary time of ħ/2kT. In a Fermi liquid it shrinks on cooling, and under about 0.15 μB it can't be told from zero."]}, "run_times": {"this_calculation": ["Quantum ESPRESSO, DFPT@PBEsol linear-response Hubbard U with its ground state (3 atoms, 1 perturbed atom, coarse k- and q-meshes): 25 s on 16 vCPUs (AMD EPYC)."]}}